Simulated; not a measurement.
{"formula": "Y2TiTe4", "space_group": "C2/m", "property": "refractive index and optical absorption", "method": {"name": "r²SCAN+rVV10 by independent particles, moved to HSE06's gap, without excitons, local fields, phonons or spin–orbit coupling", "program": "dft", "known_error": "We have no test on magnets, and in our tests on 54 other crystals with direct gaps over 1.2 eV, it missed the refractive index measured below the gap by 3% on average."}, "notes": ["HSE06 can hold up moments and open a false gap in a compound that is really a metal, as many with one d electron or a mixed valence are.", "The onsets share the error of HSE06's gap. In our tests on 44 magnetic insulators of 3d metals, HSE06 missed the measured gap, mostly an edge of absorption, by 0.7 eV on average, and was usually too wide.", "The remaining notes are on the crystal's structure and ground state.", "Without a U, the gap in r²SCAN+rVV10 of a compound with moments on an open d shell can be several times too narrow.", "r²SCAN+rVV10 can choose the wrong magnetic order, or give one to a crystal that really has none."], "caution": "Some of these results are doubtful; see the notes after them.", "structure": {"cell": {"a": 15.408, "b": 4.256, "c": 7.493, "beta": 118.7}, "sites": [["Y", "4i", 0.2577, 0, 0.2715], ["Ti", "2a", 0, 0, 0], ["Te", "4i", 0.111, 0, 0.4365], ["Te", "4i", 0.3789, 0, 0.0378]], "relaxed_in": "r²SCAN+rVV10", "starting_structure": "a calculated one from the Alexandria database"}, "values": {"refractive_index_at_long_wavelengths": 3.08, "electronic_permittivity": 9.5, "refractive_index_at_589_nm": 3.23, "refractive_index_at_589_nm_by_polarisation": {"at 43° from b": 3.19, "at 48° from b": 3.37, "at 19° from c": 3.24}, "birefringence_at_long_wavelengths": 0.399, "birefringence_at_589_nm": 0.179, "abbe_number": null, "onset_of_direct_absorption_at_1_per_μm_eV": 1.46, "onset_above_band_gap_eV": 0.38, "onset_of_direct_absorption_at_10_per_μm_eV": 1.73, "direct_absorption_at_589_nm_per_μm": 24, "efficiency_of_an_ideal_solar_cell_0.5_μm_thick_by_direct_absorption_percent": 21.6}, "ground_state": {"method": "r²SCAN+rVV10", "program": "dft", "energy_above_hull_meV_per_atom": 36, "magnetic_order": "antiferromagnetic"}, "notes_on_the_results": {"notes": ["Every transition is moved up by 0.91 eV, which makes the least direct gap 1.46 eV, as in HSE06. The band gap in HSE06 is 1.08 eV, and without phonons nothing is absorbed between the two.", "The transition across r²SCAN+rVV10's least direct gap is weak: its Kane energy 2|p|²/m is 0.15 eV, as a mean over polarisations. The first transition at that point whose mean Kane energy is 1 eV or more lies 2.43 eV higher.", "Some polarisation reaches 1 per μm at 1.46 eV, and at 1.62 eV all of them do, a spread of 0.15 eV. The first polarisation lies at 43° from c and the last at 29° from a, 74° apart.", "Up to 8 eV, the mean ε₂, smoothed by 0.1 eV, has peaks of 6.5 at 2.1 eV, 10 at 3.7 eV and 9.3 at 6.4 eV.", "Light of 589 nm lies above the direct gap, so the index there is the real part of a complex one, which we haven't tested and which can change fast with the wavelength. The mean index doesn't rise from 656 nm to 486, where it is 3.63 and 3.21, so it has no Abbe number.", "Sunlight (AM1.5G) offers 44.5 mA/cm² above the band gap of 1.08 eV, of which a film 500 nm thick on a mirror, with no reflection at its front, absorbs 30.0 by direct transitions. With only the radiative loss of a perfect absorber with that gap, a film's efficiency would be 21.6%. With so indirect a gap a real film also absorbs with a phonon's help, as silicon does, and could be far more efficient. That is as uncertain as the absorption near the edge.", "The shift exceeds the gap that it corrects, so the strength of the absorption near the edge is uncertain. Where that absorption is strong, the index is uncertain too, even at long wavelengths. In a magnet one shift for all transitions is crude, and those within an ion's own shell, which colour many such crystals, are missing. Its magnetic order, with its orbitals, has less symmetry than the given structure, and so adds to any difference between polarisations. Domains, or warmth, would average that part out. If p, d or f levels of Te form a band edge, spin–orbit coupling mixes them, which can brighten a weak or forbidden transition, though not one that parity forbids, and can shrink the spread between polarisations."]}, "run_times": {"this_property": ["HSE06 single point with band energies (14 atoms, 18 k-points, bands at 9 k-points, spin-polarised): 90 s on 16 vCPUs (AMD EPYC).", "r²SCAN+rVV10 single point with independent-particle optics (14 atoms, 100 k-points, 204 bands, k·p interpolation between the k-points, spin-polarised): 2.2 min on 16 vCPUs (AMD EPYC).", "r²SCAN+rVV10 single point with independent-particle optics (14 atoms, 100 k-points, 1 k-point for the optics, 53 empty bands, spin-polarised): 88 s on 16 vCPUs (AMD EPYC).", "Together these used 83 vCPU-minutes."]}}